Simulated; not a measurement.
{"material": "amorphous Si₅₇Al₃₄Y₉ oxide", "family": "silicate glasses and oxynitrides", "design": {"base": "Si", "second": "Y", "second_percent": 9, "third": "Al", "third_percent": 34, "fourth": null, "fourth_percent": 0, "nitrogen": 0}, "nominal_atomic_percent": {"Al": 12.21, "O": 64.09, "Si": 20.47, "Y": 3.23}, "method": "One cell of this glass, which learned potentials quenched from the melt and DFT then relaxed. One cell's values scatter about the glass's. Springs kept the hot anions from pairing. So fast a quench leaves more disorder than a real glass has, and the composition may really crystallise or unmix. VASP then calculated the cells in r²SCAN+rVV10 at one k-point, without spin. A cell counts as relaxed if no force is over 0.15 eV/Å. A learned potential proposes how the ions follow a strain or a field, and directions in which it slides are pinned. That can leave one cell's modulus a fifth too high. The moduli are Voigt's averages, an upper bound. Neighbours are counted within 1.32 times the cation's usual distance to its three nearest anions, and their means are over the cations. The mean bond length averages each kind of bond's median. The formation energy is from the elements' crystals and molecules, whose runs had their own cutoff and k-meshes, with no correction. The electrons' responses are plain r²SCAN's. The spectrum is of independent electrons on a finer mesh, with the empty bands raised by HSE06's shift. Tauc's line is fitted where α is 30,000 to 200,000 per cm, and no gap is given where it ends well below the cells' lowest transitions. The index is at 633 nm, from ε∞ in a finite field, with that spectrum's dispersion.", "check_against_measurements": {"summary": "Against measurements on dense films and bulk glasses of oxides and oxynitrides, this method's mean error, and its root-mean-square error in a change, were: density 1% low and 5% (45 cases); Young's modulus 18% low and 21% (29 cases); index 1% high and 3% (34 cases); dielectric constant κ 3% low and 37% (76 cases); Tauc gap 13% low and 23% (31 cases, and 1 with no value). Over amorphous materials of all sorts, they were 1% high and 2% for 50 bond lengths, and 1% high and 13% for 53 coordination numbers. No formation energy or thermal conductivity was compared.", "properties": {"density": {"bar": "met", "least_change_taken_as_resolved": "12%"}, "Young's modulus": {"bar": "missed, with an error in a change of 21% (23% among films), against a bar of 11% and 64% for predicting no change", "least_change_taken_as_resolved": "26%"}, "refractive index": {"bar": "missed, with an error in a change of 4.1% among films, against a bar of 3.5% and 19% for predicting no change", "least_change_taken_as_resolved": "7%"}, "dielectric constant κ": {"bar": "missed, with an error in a change of 37% (45% among films), against a bar of 15% and 90% for predicting no change", "least_change_taken_as_resolved": "57%"}, "Tauc gap": {"bar": "missed, with an error in a change of 23%, against a bar of 9% and 39% for predicting no change", "least_change_taken_as_resolved": "26%"}, "mean bond length": {"bar": "missed, with an error in a change of 2.7% among films, against a bar of 2% and 22% for predicting no change", "least_change_taken_as_resolved": "4%"}, "mean coordination number": {"bar": "missed, with an error in a change of 13% (15% among films), against a bar of 10% and 69% for predicting no change", "least_change_taken_as_resolved": "17%"}}}, "atoms_in_the_cell": {"Al": 13, "O": 66, "Si": 21, "Y": 3}, "density_g_per_cm3": 2.866, "youngs_modulus_gpa": 96.571, "mean_coordination": 4.243, "mean_bond_length_angstrom": 1.765, "formation_energy_ev_per_atom": -3.114, "static_dielectric_constant": 7.162, "refractive_index": 1.595, "tauc_gap_ev": 6.487, "bulk_modulus_gpa": 68.684, "shear_modulus_gpa": 38.15, "electronic_dielectric_constant": 2.509, "hse06_gap_between_levels_at_gamma_ev": 6.068, "failures": [], "structure_from_the_learned_potential": {"cubic_cell_side_angstrom": 10.962, "positions_angstrom": {"Al": [[0.011, 5.03, 5.289], [4.154, 6.142, 1.14], [1.174, 5.488, 8.205], [6.79, 10.755, 8.226], [10.858, 6.992, 2.64], [7.837, 1.884, 10.201], [7.735, 2.25, 7.038], [7.385, 10.487, 3.105], [6.588, 2.62, 4.115], [3.479, 7.743, 5.77], [4.589, 1.301, 6.682], [5.775, 3.582, 8.975], [0.516, 7.908, 6.759]], "O": [[6.305, 5.32, 8.977], [2.751, 4.872, 7.68], [4.174, 8.683, 4.391], [0.439, 4.305, 9.258], [8.892, 5.724, 9.841], [2.158, 2.488, 8.616], [10.369, 1.648, 4.297], [7.002, 8.709, 2.665], [7.293, 3.289, 5.653], [10.115, 8.135, 7.811], [5.654, 6.898, 1.554], [6.109, 8.975, 0.072], [8.318, 8.313, 5.783], [10.839, 8.888, 5.339], [6.406, 1.008, 6.986], [4.529, 4.481, 1.211], [1.94, 10.739, 1.935], [2.986, 2.504, 6.117], [0.482, 6.113, 6.639], [6.648, 0.117, 1.538], [2.914, 4.042, 3.803], [8.15, 7.649, 0.485], [9.374, 1.94, 6.783], [2.86, 6.337, 2.297], [4.963, 7.539, 6.648], [9.903, 0.999, 1.787], [8.336, 4.988, 7.302], [9.309, 4.926, 4.914], [1.933, 8.529, 0.298], [1.486, 7.06, 8.943], [7.794, 1.353, 3.566], [0.8, 5.746, 3.761], [4.714, 3.074, 7.619], [4.307, 10.824, 2.894], [6.773, 0.442, 9.913], [3.256, 8.929, 9.063], [6.277, 10.227, 4.527], [8.969, 10.027, 3.791], [6.623, 3.792, 2.902], [9.473, 7.378, 3.637], [9.176, 3.327, 2.575], [8.079, 5.333, 1.368], [7.533, 2.935, 0.522], [6.792, 5.801, 5.211], [0.739, 0.809, 6.313], [7.352, 2.772, 8.707], [7.586, 7.377, 8.191], [4.906, 2.841, 10.233], [10.46, 6.41, 1.046], [0.466, 3.46, 5.873], [2.103, 8.62, 6.399], [4.404, 10.776, 10.641], [3.06, 6.282, 4.991], [2.455, 3.753, 10.863], [9.316, 1.057, 10.135], [0.643, 1.948, 10.797], [0.619, 8.613, 2.5], [8.215, 9.946, 7.855], [3.905, 0.006, 5.556], [4.933, 2.286, 4.651], [3.625, 1.94, 1.399], [3.724, 6.807, 10.432], [0.067, 10.288, 0.261], [5.509, 9.629, 8.488], [2.507, 1.487, 3.744], [3.828, 0.538, 8.095]], "Si": [[3.105, 0.794, 2.352], [10.708, 2.004, 5.888], [2.486, 5.627, 3.669], [6.756, 8.0, 1.237], [3.902, 3.253, 0.45], [4.689, 10.23, 4.352], [4.121, 10.322, 9.086], [7.801, 3.832, 1.819], [10.461, 0.857, 0.249], [7.948, 4.855, 5.694], [1.324, 3.117, 9.891], [8.993, 6.262, 0.439], [2.475, 7.783, 9.969], [5.97, 10.604, 0.187], [3.336, 2.685, 4.519], [8.626, 8.485, 7.432], [9.352, 1.808, 3.07], [3.06, 3.321, 7.575], [9.433, 8.702, 4.532], [7.865, 5.779, 8.616], [1.083, 9.51, 1.253]], "Y": [[1.558, 10.417, 5.078], [5.263, 7.44, 8.715], [6.326, 7.723, 4.645]]}}, "structure_relaxed_by_dft": {"cubic_cell_side_angstrom": 10.946, "positions_angstrom": {"Al": [[0.011, 5.022, 5.282], [4.153, 6.134, 1.127], [1.15, 5.475, 8.195], [6.766, 10.744, 8.213], [10.85, 6.978, 2.649], [7.815, 1.889, 10.184], [7.721, 2.235, 7.018], [7.378, 10.477, 3.101], [6.577, 2.612, 4.113], [3.482, 7.727, 5.769], [4.575, 1.301, 6.666], [5.766, 3.58, 8.951], [0.52, 7.895, 6.758]], "O": [[6.307, 5.313, 8.972], [2.73, 4.874, 7.666], [4.179, 8.661, 4.391], [0.426, 4.286, 9.25], [8.896, 5.719, 9.825], [2.156, 2.485, 8.606], [10.372, 1.647, 4.289], [6.995, 8.703, 2.661], [7.279, 3.281, 5.646], [10.11, 8.137, 7.812], [5.654, 6.891, 1.527], [6.116, 8.97, 0.058], [8.311, 8.297, 5.782], [10.829, 8.866, 5.334], [6.386, 1.005, 6.966], [4.536, 4.473, 1.212], [1.921, 10.736, 1.907], [2.98, 2.499, 6.105], [0.465, 6.105, 6.631], [6.635, 0.129, 1.543], [2.899, 4.031, 3.79], [8.159, 7.652, 0.483], [9.36, 1.931, 6.767], [2.859, 6.326, 2.283], [4.964, 7.524, 6.651], [9.894, 0.981, 1.789], [8.338, 4.989, 7.289], [9.296, 4.906, 4.897], [1.924, 8.499, 0.315], [1.469, 7.044, 8.933], [7.789, 1.358, 3.562], [0.8, 5.745, 3.764], [4.709, 3.078, 7.594], [4.28, 10.79, 2.884], [6.752, 0.452, 9.894], [3.231, 8.921, 9.063], [6.267, 10.229, 4.52], [8.957, 10.017, 3.793], [6.626, 3.792, 2.907], [9.458, 7.36, 3.634], [9.177, 3.325, 2.554], [8.076, 5.336, 1.363], [7.509, 2.94, 0.517], [6.771, 5.787, 5.213], [0.751, 0.804, 6.311], [7.338, 2.766, 8.682], [7.582, 7.373, 8.182], [4.888, 2.838, 10.202], [10.469, 6.403, 1.047], [0.475, 3.457, 5.871], [2.108, 8.599, 6.393], [4.387, 10.76, 10.635], [3.071, 6.271, 4.979], [2.446, 3.748, 10.861], [9.294, 1.065, 10.123], [0.654, 1.923, 10.787], [0.615, 8.609, 2.52], [8.195, 9.947, 7.838], [3.89, 0.006, 5.546], [4.922, 2.273, 4.632], [3.638, 1.939, 1.404], [3.717, 6.788, 10.41], [0.044, 10.249, 0.254], [5.487, 9.618, 8.471], [2.492, 1.48, 3.735], [3.816, 0.547, 8.082]], "Si": [[3.09, 0.792, 2.341], [10.702, 1.998, 5.883], [2.486, 5.618, 3.659], [6.757, 7.996, 1.229], [3.901, 3.248, 0.45], [4.679, 10.214, 4.344], [4.098, 10.311, 9.073], [7.793, 3.835, 1.813], [10.442, 0.844, 0.247], [7.936, 4.841, 5.685], [1.321, 3.103, 9.884], [8.999, 6.261, 0.437], [2.461, 7.765, 9.961], [5.957, 10.597, 0.188], [3.326, 2.678, 4.508], [8.619, 8.483, 7.429], [9.348, 1.807, 3.066], [3.053, 3.322, 7.559], [9.422, 8.688, 4.528], [7.864, 5.776, 8.603], [1.07, 9.49, 1.254]], "Y": [[1.55, 10.4, 5.064], [5.264, 7.431, 8.717], [6.321, 7.707, 4.648]]}}, "run_times": ["melt and quench on the learned potential PET-MAD-S 1.6 (with VASP's single points, to correct its pressure), 6 runs (103 atoms): 3,247 to 7,790 s each on 4 vCPUs (AMD EPYC, Intel Xeon).", "r²SCAN+rVV10 relaxation in VASP, 6 runs (103 atoms): 328 to 779 s each on 16 vCPUs (AMD EPYC, Intel Xeon).", "r²SCAN response to a field in VASP, 4 runs (103 atoms): 1,106 to 2,742 s each on 16 vCPUs (AMD EPYC).", "r²SCAN+rVV10 force constants in VASP, 4 runs (103 atoms): 347 to 808 s each on 16 vCPUs (AMD EPYC, Intel Xeon).", "r²SCAN+rVV10 elastic constants in VASP, 6 runs (103 atoms): 733 to 2,165 s each on 16 vCPUs (AMD EPYC, Intel Xeon).", "HSE06 levels in VASP, 4 runs (103 atoms): 85 to 209 s each on 16 vCPUs (AMD EPYC, Intel Xeon).", "r²SCAN optical spectrum in VASP, 4 runs (103 atoms): 322 to 644 s each on 16 vCPUs (AMD EPYC, Intel Xeon)."]}